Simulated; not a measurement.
{"formula": "Ti2Ga", "space_group": "P6_3/mmc", "property": "a calculation that gave no result", "of": "relaxed structure and ground state", "method": {"name": "HSE06", "program": "VASP 6.6.1", "in_general": "The crystal is relaxed with density functional theory in VASP, a plane-wave PAW code, using HSE06, a hybrid functional with a quarter of exact exchange at short range, with spin. DFT starts from a learned potential's guess (PET-MAD or PET-OMat) where that lies near the starting structure, and from the starting structure too where the guess goes far. A few collinear magnetic orders are tried wherever a moment survives, and the relaxation keeps the starting symmetry unless such an order lowers it. All this is at 0 K, for perfectly ordered crystals, without zero-point energy, spin–orbit coupling, a Hubbard U or long-range dispersion forces. VASP gives the energies, forces and stresses, and our own optimiser moves the atoms and the cell, with the stress corrected for the finite cutoff."}, "notes": ["Its times may leave out other runs that it had begun."], "structure": {"relaxed_in": null, "starting_structure": "a measured one from the Crystallography Open Database", "before_relaxation": {"space_group": "P6_3/mmc", "cell": {"a": 4.51, "c": 5.5}, "sites": [["Ti", "2a", 0, 0, 0], ["Ti", "2c", "1/3", "2/3", 0.25], ["Ga", "2d", "1/3", "2/3", 0.75]]}}, "notes_on_the_results": {"notes": ["The electrons did not reach self-consistency."]}, "run_times": {"this_calculation": ["VASP, r²SCAN single point, 12 runs: from 1.9 min (6 atoms, 294 k-points, light settings) to 95 min (12 atoms, 144 k-points, spin-polarised, light settings) on 4 vCPUs, summing to 3.2 h.", "VASP, r²SCAN single point, 2 runs (6 atoms, spin-polarised): 13 min (486 k-points) and 25 min (648 k-points) on 16 vCPUs (AMD EPYC).", "The learned potential PET-OMat, finite-difference Hessian to precondition DFT's relaxation, 4 runs (6 atoms): 7 to 10 s each on 4 vCPUs, summing to 33 s.", "VASP, r²SCAN relaxation, 4 runs (6 atoms, spin-polarised): from 4.8 min (294 k-points, 2 steps) to 13 min (294 k-points, 3 steps) on 16 vCPUs, summing to 36 min.", "VASP, HSE06 single point, with its SCF unconverged (6 atoms, 3×3×3 k-mesh, spin-polarised): 4.7 h on 16 vCPUs (AMD EPYC).", "VASP, check of an input that wasn't run, unfinished: 2 s on 16 vCPUs (AMD EPYC).", "VASP, HSE06 single point (6 atoms, 3×3×3 k-mesh, spin-polarised): 29 min on 16 vCPUs (AMD EPYC).", "Together these used 115 vCPU-hours."]}}